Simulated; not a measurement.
{"formula": "CuCdCr4Se8", "space_group": "F-43m", "property": "plasma frequency and Fermi velocity", "method": {"name": "r²SCAN", "program": "The DFT code and BoltzTraP2 26.3.1", "known_error": "In our tests on 28 metals, its plasma frequencies missed the measured ones by 13% in the median and were mostly too high, most of all in the magnets Fe and FeSn, at 1.7 and 2.6 times the measured."}, "notes": ["BoltzTraP2 interpolated the bands from 35 irreducible k-points. The sums over the Fermi surface are at 300 K, without spin–orbit coupling. The plasma frequency is Drude's, unscreened. All electrons are taken to have one mean free path λ, which isn't calculated. Correlations that make electrons heavier are left out.", "These are the figures of the magnetic order that is given, and can change much with that order.", "The remaining notes are on the crystal's structure and ground state.", "Without a U, r²SCAN can turn an insulating sulfide or selenide with moments into a metal, as r²SCAN did GaV₄S₈ in our tests, though most such metals had no gap in HSE06 either.", "r²SCAN can give a metal moments that are too large, or that the real one lacks, and can choose the wrong order."], "values": {"plasma_frequency_eV": 1.69, "rms_fermi_velocity_1e5_m_per_s": 2.63, "resistivity_times_mean_free_path_1e-16_ohm_m2": 46.6, "spin_polarisation_of_current_percent": 61}, "structure": {"cell": {"a": 10.604}, "sites": [["Cu", "4a", 0, 0, 0], ["Cd", "4c", 0.25, 0.25, 0.25], ["Cr", "16e", 0.6271, 0.6271, 0.6271], ["Se", "16e", 0.3895, 0.3895, 0.3895], ["Se", "16e", 0.8673, 0.8673, 0.8673]], "relaxed_in": "r²SCAN", "starting_structure": "a calculated one, made by putting other elements into a structure from the Materials Project or the Crystallography Open Database and relaxing it with the learned potential PET-OMat"}, "ground_state": {"method": "r²SCAN", "program": "dft", "energy_above_hull_meV_per_atom": 18, "magnetic_order": "ferromagnetic"}, "notes_on_the_results": {"notes": ["The mean plasma frequency is 1.52 eV for the majority spin and 0.75 eV for the minority spin, which add in squares. In these sums the two spins have 0.28 and 0.06 states per eV and atom, with root-mean-square velocities of 2.61 and 2.72 × 10⁵ m/s. With one relaxation time, the current's spin polarisation is 61%, in favour of the majority spin.", "The remaining notes are on the crystal's structure and ground state.", "The ground state's Fermi level lies about 0.4 eV below a gap of about 0.6 eV, with 1 hole between them for every 14 atoms."]}, "run_times": {"this_property": ["r²SCAN single point with band energies, 3 runs (14 atoms, 8×8×8 k-mesh, spin-polarised): from 29 s (bands at 20 k-points) to 2.6 min (bands at 320 k-points) on 16 vCPUs (Intel Xeon), summing to 3.6 min.", "BoltzTraP2, band interpolation and Boltzmann transport, 2 runs (14 atoms, 7 bands): 3 s (20 irreducible k-points) and 3 s (35 irreducible k-points) on 4 vCPUs (AMD EPYC).", "Together these used 59 vCPU-minutes."]}}